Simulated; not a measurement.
{"title": "Dissociative adsorption, on bare Ta(110): Ru(dmbd)(CO)₃ dissociates at its bond to CO", "sort": "dissociative adsorption", "process": "Steps of this sort occur in chemical vapour and atomic layer deposition. These molecules and this surface are one of many combinations that were calculated for comparison, and need not be a working process.", "equation": "Ru(dmbd)(CO)₃ → Ru(dmbd)(CO)₂* + CO*", "notation": "A star marks what is bound to the surface. dmbd is 2,3-dimethylbutadiene and CO is carbonyl.", "surface": "bare Ta(110)", "molecules": ["Ru(dmbd)(CO)₃, tricarbonyl(2,3-dimethylbutadiene)ruthenium"], "series": [{"series": "on several surfaces: Ru(dmbd)(CO)₃ dissociates at its bond to CO", "what_changes": "the surface", "here": "bare Ta(110)"}], "method": {"slab": "The slab was cut from the bulk crystal, with 4 atomic layers. The lowest 2 are held at the bulk's places. The cell has r²SCAN+rVV10's own lattice constants. For this record DFT relaxed all but the 32 held atoms of the slab's 64 (Ta₆₄), in a periodic cell of 11.41 by 11.41 Å at 109° (1.23 nm²) that is 27.5 Å high.", "dft": "Plane-wave PAW DFT in our DFT code, with a cutoff of 540 eV (around which the plane waves fade out), a 3×3 mesh of k-points shifted from Γ by 0.5 and 0.5 of a step, Gaussian smearing of 0.2 eV and a dipole correction. Each gas is one molecule in a box, at the same cutoff. Structures were converged on r²SCAN+rVV10's own forces, to 0.03 eV/Å unless a doubt says otherwise, by our optimiser, in which a learned potential only chooses the next point. Each energy is then a single point with a search for lower electronic states, magnetic ones included. The values in rev-vdW-DF2 and RPBE are such single points on r²SCAN+rVV10's structures, and not those methods' own minima or saddles. RPBE has no dispersion term, so can put a state that dispersion binds, as it does a large adsorbed molecule, far too high.", "search": "Paths were searched with the potential PET-MAD (PET-MAD-S 1.6, learned from r²SCAN without spin), with D3(BJ) added. From 8 choices of reacting atoms it relaxed 224 poses with the bonds half made, tried to climb from 44 of them to saddles, and drove the bonds from 20 other starts, and found 3 paths, repeats included. The choices were of these sorts: over one Ta atom; with the molecule's Ru brought to a Ta atom bonded to ten Ta, and its C to a Ta atom bonded to ten Ta; with only the ligand brought to a Ta atom bonded to ten Ta. A second learned potential made 185 further searches for saddles and relaxed 200 poses of the adsorbed gas. 4 of the lowest paths were then tried in DFT. The record gives one that runs downhill from the gas if there is one, and otherwise the lowest, preferring those without side reactions. Each saddle has a negative curvature in DFT, and was followed down on both sides. A lower path, or another reaction altogether, may exist. Any barrier between the gas and the path's start wasn't searched for in DFT.", "zero_point_terms": "They are harmonic, from the vibrations of 5 atoms at and around the reacting bonds, with all the others held. Each is for r²SCAN+rVV10's own states, and needn't suit a method whose value is between others. None is given for a value whose free molecule isn't wholly among those atoms.", "warnings": "The optimiser's points go through the program's interface for dynamics, which can warn of a trajectory's energy whenever the search jumps to an unrelated structure. A real change of electronic state at a given structure shows against its single point, and is then listed as a doubt."}, "known_errors": ["This sort of step missed our check against measurements. Against 10 barriers from the gas to the dissociation of H₂, CH₄ and NH₃ on elemental metals, derived from experiments, r²SCAN+rVV10 was off by 0.34 eV on average (55% of their mean size), and too low in 9. Of 24 differences over 0.3 eV between those cases, r²SCAN+rVV10 had the right sign in 24, and was off by 0.26 eV (35%) on average. Most of the references are for a rigid face, where ours relaxes. That of H₂ on Ru is on the way in from the gas, where ours is a later saddle. No precursor was checked.", "In 97 random steps of this kind, searched with one potential, a second search with twice the tries found a path more than 0.1 eV lower, or one with no barrier, in 16, where barriers averaged 0.9 eV. Three slower ones hadn't ended, and neither search can find a mechanism that wasn't among its routes.", "On our structures, mostly of non-metals, VASP's single points repeated 133 of r²SCAN+rVV10's barriers to 0.008 eV on average (1% of their mean size), and 159 reaction energies to 0.012 eV (1%). A finer k-mesh moved such values by under 0.01 eV on average (under 1%), and by 0.17 eV at most.", "Energies are electronic ones, extrapolated to no smearing, with no zero-point, thermal or entropy terms and no spin–orbit coupling. They hold for this slab and coverage, and the slab's size wasn't varied for this case."], "reacting_bonds": {"site_and_mechanism": "with the molecule's Ru brought to a Ta atom bonded to ten Ta, and its C to a Ta atom bonded to ten Ta", "bonds_to_break": ["Ru65–C82"], "pairs_that_the_search_drew_together": ["Ru65–Ta50", "C82–Ta62"]}, "outcome": "One saddle was found on the path.", "values": [{"quantity": "barrier", "definition": "The energy of the saddle less that of the adsorbed complex. The path itself starts 0.13 eV above the latter, and no barrier between those two was calculated.", "eV": {"r²SCAN+rVV10": 0.43, "rev-vdW-DF2": 0.35, "RPBE": 0.2}, "agreement": "The slab's 2 methods with dispersion span 0.08 eV, or 19% of r²SCAN+rVV10's value.", "zero_point_term_to_add_eV": {"r²SCAN+rVV10": 0.0}}, {"quantity": "saddle's energy from the gas", "definition": "The energy of the saddle less that of the reactants apart. It's negative where the saddle lies below the gas's level.", "eV": {"r²SCAN+rVV10": -7.67, "rev-vdW-DF2": -6.49, "RPBE": -3.85}, "agreement": "The slab's 2 methods with dispersion agree on the sign, and span 1.18 eV, or 15% of r²SCAN+rVV10's value. RPBE, without dispersion, has the same sign as r²SCAN+rVV10."}, {"quantity": "reverse barrier", "definition": "The energy of the saddle less that of the path's end.", "eV": {"r²SCAN+rVV10": 0.88, "rev-vdW-DF2": 0.71, "RPBE": 0.59}, "agreement": "The slab's 2 methods with dispersion span 0.17 eV, or 19% of r²SCAN+rVV10's value.", "zero_point_term_to_add_eV": {"r²SCAN+rVV10": 0.0}}, {"quantity": "adsorption energy", "definition": "The energy of the adsorbed complex less that of the reactants apart. It's negative where the gas binds, before it reacts. Only places near the reacting sites were searched.", "eV": {"r²SCAN+rVV10": -8.1, "rev-vdW-DF2": -6.84, "RPBE": -4.05}, "agreement": "The slab's 2 methods with dispersion agree on the sign, and span 1.26 eV, or 16% of r²SCAN+rVV10's value. RPBE, without dispersion, has the same sign as r²SCAN+rVV10."}, {"quantity": "reaction energy", "definition": "The energy of the path's end less that of the reactants apart. It's negative where the step releases energy. The product is the minimum in which this path ends, and may not be the lowest.", "eV": {"r²SCAN+rVV10": -8.55, "rev-vdW-DF2": -7.2, "RPBE": -4.44}, "agreement": "The slab's 2 methods with dispersion agree on the sign, and span 1.35 eV, or 16% of r²SCAN+rVV10's value. RPBE, without dispersion, has the same sign as r²SCAN+rVV10."}, {"quantity": "reaction energy to the lowest product found", "definition": "The same equation's energy, to the lowest product of a separate search over sites and conformers, which a learned potential proposed and DFT relaxed. No path to that product was calculated. This case's series take this value. Its route or site, before it relaxed: with only the ligand brought to a Ta atom bonded to ten Ta. In it C82 is bonded to O83, Ta51, Ta50 and Ta55.", "eV": {"r²SCAN+rVV10": -8.9, "rev-vdW-DF2": -7.49, "RPBE": -4.81}, "agreement": "The slab's 2 methods with dispersion agree on the sign, and span 1.41 eV, or 16% of r²SCAN+rVV10's value. RPBE, without dispersion, has the same sign as r²SCAN+rVV10."}], "rate_constants": {"about": "log₁₀ of rates in s⁻¹ over one saddle at one site, by harmonic transition-state theory. Each takes its method's energies, and r²SCAN+rVV10's quantum vibrations of the atoms that the zero-point terms cover, with those under 50 cm⁻¹ raised to that. The spread is that of the methods with dispersion. It isn't the whole error, since tunnelling, other paths, anharmonic motion and the other atoms' entropy are left out. None is given where a barrier is too low for the theory, or from a molecule that the method binds by under 3kT. They haven't been checked against measurements, and aren't rates of growth or etching.", "tables": [{"of": "From the adsorbed complex over the saddle. The molecule can desorb instead, so this doesn't rank gases by how readily they react.", "rates": [{"celsius": 100, "log10_per_second": {"r²SCAN+rVV10": 7.0, "rev-vdW-DF2": 8.0, "RPBE": 10.1}, "spread_in_decades": 1.0}, {"celsius": 200, "log10_per_second": {"r²SCAN+rVV10": 8.2, "rev-vdW-DF2": 9.0, "RPBE": 10.7}, "spread_in_decades": 0.8}, {"celsius": 300, "log10_per_second": {"r²SCAN+rVV10": 9.1, "rev-vdW-DF2": 9.7, "RPBE": 11.1}, "spread_in_decades": 0.6}, {"celsius": 400, "log10_per_second": {"r²SCAN+rVV10": 9.6, "rev-vdW-DF2": 10.2, "RPBE": 11.3}, "spread_in_decades": 0.6}]}, {"of": "Backwards from the path's end over the saddle.", "rates": [{"celsius": 100, "log10_per_second": {"r²SCAN+rVV10": 0.9, "rev-vdW-DF2": 3.1, "RPBE": 4.8}, "spread_in_decades": 2.2}, {"celsius": 200, "log10_per_second": {"r²SCAN+rVV10": 3.4, "rev-vdW-DF2": 5.2, "RPBE": 6.5}, "spread_in_decades": 1.8}, {"celsius": 300, "log10_per_second": {"r²SCAN+rVV10": 5.1, "rev-vdW-DF2": 6.5, "RPBE": 7.6}, "spread_in_decades": 1.4}, {"celsius": 400, "log10_per_second": {"r²SCAN+rVV10": 6.2, "rev-vdW-DF2": 7.5, "RPBE": 8.4}, "spread_in_decades": 1.3}]}]}, "states": {"about": "All of these are r²SCAN+rVV10's, unless a key names another method. An atom's number is its place in the cell, and a bonded neighbour is any atom within about 1.3 times the sum of the covalent radii, which at a saddle can be a mere contact. Energies count from the surface before the step, with any arriving gas far away. An imaginary wavenumber is from DFT's curvature along a direction that the optimiser's model gave, so its size is a lower limit. Stiff vibrations are the harmonic ones above 1300 cm⁻¹, of the atoms around the reacting bonds alone. Where a molecule has no bound empty level, its LUMO is a state of its box. A d band's centre is taken from 10 eV below the Fermi level to 5 eV above. The dipole is the whole cell's, and is positive where its positive end is on top.", "in_order": [{"state": "the surface before the step", "is": "a minimum", "bonded_neighbours_Å": {"Ta50": "10 Ta at 2.78 to 3.30", "Ta62": "10 Ta at 2.78 to 3.29"}, "bader_charges_e": {"Ta50": -0.13, "Ta62": -0.13}, "work_function_eV": 4.98, "d_band_centres_from_the_fermi_level_eV": {"Ta50": 0.65, "Ta62": 0.65}, "dipole_e_Å": 0.04}, {"state": "the arriving gas", "is": "a molecule of RuC₉H₁₀O₃", "lengths_Å": {"Ru65–C82": 1.91}, "stiff_vibrations_per_cm": [2051], "bonded_neighbours_Å": {"Ru65": "C84 1.91, C82 1.91, C86 1.91, C71 2.20, C66 2.20, C69 2.21, C67 2.21", "C82": "O83 1.15, Ru65 1.91"}, "bader_charges_e": {"Ru65": 0.87, "C82": 0.99}, "homo_lumo_gap_eV": {"r²SCAN+rVV10": 4.22}}, {"state": "the adsorbed complex", "is": "a minimum off the path, the lowest that was found with the gas whole, which may lie at another site", "energy_eV": -8.1, "lengths_Å": {"Ru65–C82": 2.01, "C84–Ta50": 2.13, "C86–Ta61": 2.14}, "bonded_neighbours_Å": {"Ta50": "C84 2.13, C82 2.22, Ru65 2.85, 10 Ta at 2.87 to 3.47", "Ta61": "C86 2.14, C82 2.24, O83 2.26, 10 Ta at 2.81 to 3.41, Ru65 2.87", "Ru65": "C82 2.01, C86 2.02, C84 2.07, C67 2.20, C66 2.20, C69 2.22, C71 2.24, Ta62 2.82, Ta50 2.85, Ta61 2.87", "C82": "O83 1.43, Ru65 2.01, Ta49 2.19, Ta50 2.22, Ta61 2.24", "C84": "O85 1.39, Ru65 2.07, Ta50 2.13, Ta62 2.21, Ta51 2.29", "C86": "O87 1.37, Ru65 2.02, Ta61 2.14, Ta62 2.24, Ta57 2.30"}, "bader_charges_e": {"Ta50": 0.83, "Ta61": 0.8, "Ru65": 0.72, "C82": -0.56, "C84": -0.47, "C86": -0.36, "sum over the atoms from the gas": -4.48}, "work_function_eV": 4.11, "dipole_e_Å": 0.63, "other_bonds_since_the_reactants": "Ta49–C82, Ta49–O83, Ta50–C82, Ta50–C84, Ta51–C84, Ta51–O85, Ta57–C86, Ta57–O87 and 12 more formed"}, {"state": "the path's start", "is": "a minimum", "energy_eV": -7.97, "lengths_Å": {"Ru65–C82": 1.98, "Ru65–Ta50": 2.81, "C82–Ta62": 2.3}, "other_bonds_since_the_reactants": "Ta49–O85, Ta50–C84, Ta50–O85, Ta50–C86, Ta50–O87, Ta51–Ru65, Ta51–C82, Ta51–C86 and 9 more formed"}, {"state": "the saddle", "is": "a saddle", "energy_eV": -7.67, "lengths_Å": {"Ru65–C82": 2.18, "Ru65–Ta50": 2.84, "C82–Ta62": 2.09}, "imaginary_wavenumber_per_cm": 113, "bonded_neighbours_Å": {"Ta50": "C86 2.19, C84 2.20, O87 2.30, O85 2.36, 10 Ta at 2.81 to 3.31, Ru65 2.84", "Ta62": "C82 2.09, C84 2.16, Ru65 2.77, 10 Ta at 2.86 to 3.38", "Ru65": "C84 2.03, C86 2.07, C82 2.18, C69 2.20, C71 2.20, C67 2.24, C66 2.25, Ta62 2.77, Ta50 2.84, Ta51 2.95", "C82": "O83 1.29, Ta62 2.09, Ta63 2.23, Ru65 2.18"}, "bader_charges_e": {"Ta50": 0.73, "Ta62": 0.83, "Ru65": 0.59, "C82": -0.08, "sum over the atoms from the gas": -4.12}, "work_function_eV": 4.09, "dipole_e_Å": 0.63, "other_bonds_since_the_reactants": "Ta49–O85, Ta50–C84, Ta50–O85, Ta50–C86, Ta50–O87, Ta51–Ru65, Ta51–C86, Ta54–O87 and 7 more formed"}, {"state": "the path's end", "is": "a minimum", "energy_eV": -8.55, "lengths_Å": {"Ru65–C82": 2.68, "Ru65–Ta50": 2.89, "C82–Ta62": 2.04}, "bonded_neighbours_Å": {"Ta50": "C86 2.19, C84 2.19, O87 2.29, O85 2.31, 10 Ta at 2.81 to 3.30, Ru65 2.89", "Ta62": "C82 2.04, C84 2.13, Ru65 2.72, 10 Ta at 2.80 to 3.54", "Ru65": "C86 2.10, C84 2.11, C71 2.15, C69 2.18, C67 2.24, C66 2.26, Ta62 2.72, Ta51 2.84, Ta50 2.89", "C82": "O83 1.36, Ta62 2.04, Ta63 2.19, Ta58 2.26"}, "bader_charges_e": {"Ta50": 0.73, "Ta62": 0.88, "Ru65": 0.45, "C82": -0.43, "sum over the atoms from the gas": -4.62}, "work_function_eV": 3.98, "dipole_e_Å": 0.71, "other_bonds_since_the_reactants": "Ta49–O85, Ta50–C84, Ta50–O85, Ta50–C86, Ta50–O87, Ta51–Ru65, Ta51–C86, Ta54–O87 and 11 more formed"}]}, "structures": {"about": "Positions in Å of the reacting groups and the atoms that hold them, with the vacuum along +z. The slab is periodic in its plane, so two bonded atoms may be printed a cell apart. The minima and saddles are r²SCAN+rVV10's.", "the path's start": "Ta49 3.92 5.29 12.91; Ta50 2.91 8.03 12.89; Ta51 1.90 10.75 13.05; Ta54 5.82 7.99 12.91; Ta55 4.75 10.77 12.92; Ta58 -2.87 8.06 12.89; Ta59 -3.85 10.77 12.84; Ta61 0.94 5.36 12.91; Ta62 -0.01 8.07 13.08; Ta63 -1.10 10.86 13.10; Ru65 1.69 8.87 15.28; C66 1.57 10.13 17.08; C67 0.96 8.87 17.36; C68 -0.49 8.77 17.73; C69 1.79 7.71 17.19; C70 1.25 6.32 17.36; C71 3.12 7.93 16.74; H72 0.91 10.99 17.03; H73 2.58 10.34 17.41; H74 -1.03 9.65 17.37; H75 -0.98 7.88 17.33; H76 -0.59 8.74 18.82; H77 0.25 6.20 16.96; H78 1.22 6.07 18.42; H79 1.91 5.59 16.87; H80 3.69 7.06 16.43; H81 3.71 8.76 17.11; C82 0.15 9.86 14.52; O83 -0.74 10.65 15.08; C84 1.47 7.10 14.29; O85 2.48 6.16 14.27; C86 3.28 9.69 14.33; O87 4.50 9.05 14.27", "the saddle": "Ta49 3.94 5.29 12.91; Ta50 2.89 8.04 12.88; Ta51 1.91 10.80 12.98; Ta54 5.79 8.01 12.94; Ta55 4.73 10.76 12.95; Ta58 -2.87 8.02 12.94; Ta59 -3.81 10.80 12.87; Ta61 0.97 5.34 12.91; Ta62 -0.01 8.02 13.03; Ta63 -1.00 10.90 13.02; Ru65 1.48 8.90 15.19; C66 1.31 10.48 16.78; C67 0.76 9.28 17.28; C68 -0.67 9.21 17.74; C69 1.57 8.09 17.23; C70 1.02 6.74 17.60; C71 2.89 8.23 16.74; H72 0.63 11.32 16.64; H73 2.35 10.75 16.96; H74 -1.21 10.11 17.47; H75 -1.21 8.35 17.34; H76 -0.68 9.11 18.83; H77 0.00 6.59 17.25; H78 1.02 6.63 18.69; H79 1.65 5.95 17.19; H80 3.46 7.33 16.55; H81 3.49 9.10 17.00; C82 -0.56 9.35 14.55; O83 -1.33 10.27 14.99; C84 1.48 7.09 14.27; O85 2.52 6.18 14.28; C86 3.17 9.69 14.30; O87 4.40 9.03 14.30", "the path's end": "Ta49 3.90 5.35 12.92; Ta50 2.84 8.07 12.86; Ta51 1.91 10.90 12.92; Ta54 5.71 8.03 12.93; Ta55 4.73 10.78 12.98; Ta58 -2.90 8.04 12.97; Ta59 -3.76 10.80 12.94; Ta61 0.99 5.35 12.95; Ta62 -0.06 7.95 12.97; Ta63 -0.91 10.79 12.94; Ru65 1.26 9.12 15.04; C66 1.17 10.91 16.41; C67 0.41 9.86 16.97; C68 -1.05 10.07 17.27; C69 1.03 8.58 17.13; C70 0.26 7.37 17.58; C71 2.40 8.48 16.75; H72 0.64 11.82 16.16; H73 2.22 11.05 16.63; H74 -1.45 10.90 16.69; H75 -1.66 9.19 17.08; H76 -1.15 10.32 18.33; H77 -0.71 7.29 17.09; H78 0.09 7.40 18.66; H79 0.82 6.46 17.35; H80 2.85 7.50 16.72; H81 3.10 9.28 17.00; C82 -1.28 9.03 14.20; O83 -2.39 9.78 14.41; C84 1.43 7.16 14.27; O85 2.51 6.31 14.32; C86 3.11 9.75 14.24; O87 4.30 9.03 14.34"}, "run_times": ["search for the step's paths with the learned potential PET-MAD and D3(BJ) (87 atoms): 2,765 s on 16 vCPUs (AMD EPYC).", "first guesses at the step's saddles with the learned potential PET-MAD and D3(BJ) (87 atoms): 249 s on 16 vCPUs (AMD EPYC).", "searches for saddles and their ends with a learned potential, and not DFT, 3 runs (87 atoms): 38 to 1,271 s each on one shared H100.", "turning groups about their bonds, with no energies: 2 s on 4 vCPUs (AMD EPYC).", "relaxations with a learned potential, and not DFT, 2 runs (87 atoms): 28 to 38 s each on one shared H100.", "checks of the proposed structures with the learned potential PET-MAD and D3(BJ), 2 runs (87 atoms): 51 to 120 s each on 8 vCPUs (AMD EPYC, Intel Xeon).", "r²SCAN+rVV10 relaxation in our DFT code, with the learned potential PET-MAD choosing the steps, 9 runs (64 to 87 atoms): 371 to 4,041 s each on 16 vCPUs (AMD EPYC, Intel Xeon).", "r²SCAN+rVV10 single point in our DFT code, with a search for lower electronic states (64 atoms): 1,742 s on 16 vCPUs (AMD EPYC).", "r²SCAN+rVV10 relaxation of a molecule in our DFT code, with the learned potential PET-MAD choosing the steps (23 atoms): 62 s on 16 vCPUs (AMD EPYC).", "r²SCAN+rVV10 single point of a molecule in our DFT code, with a search for lower electronic states (23 atoms): 45 s on 16 vCPUs (AMD EPYC).", "r²SCAN+rVV10 search for saddles and their ends in our DFT code, with the learned potential PET-MAD choosing the steps (87 atoms): 25,290 s on 16 vCPUs (Intel Xeon).", "a run of our DFT code that needed more memory, 11 runs (87 atoms): 802 to 6,332 s each on 16 vCPUs (AMD EPYC, Intel Xeon).", "r²SCAN+rVV10 single point in our DFT code, with a search for lower electronic states, 11 runs (87 atoms): 1,038 to 2,311 s each on 32 vCPUs (AMD EPYC, AMD EPYC 9755, Intel Xeon).", "search for the lowest product with the learned potential PET-MAD and D3(BJ) (87 atoms): 446 s on 16 vCPUs (AMD EPYC).", "rev-vdW-DF2 single point in our DFT code, with a search for lower electronic states, 2 runs (64 to 87 atoms): 1,050 to 1,091 s each on 16 vCPUs (AMD EPYC).", "RPBE single point in our DFT code, with a search for lower electronic states, 2 runs (64 to 87 atoms): 1,105 to 1,297 s each on 16 vCPUs (AMD EPYC).", "rev-vdW-DF2 single point of a molecule in our DFT code, with a search for lower electronic states (23 atoms): 27 s on 16 vCPUs (AMD EPYC).", "RPBE single point of a molecule in our DFT code, with a search for lower electronic states (23 atoms): 22 s on 16 vCPUs (AMD EPYC).", "rev-vdW-DF2 single points on 3 structures in our DFT code, with a search for lower electronic states (87 atoms): 5,341 s on 16 vCPUs (Intel Xeon).", "RPBE single points on 3 structures in our DFT code, with a search for lower electronic states (87 atoms): 3,761 s on 16 vCPUs (AMD EPYC).", "r²SCAN+rVV10 force constants by finite differences in our DFT code, 5 runs (23 to 87 atoms): 107 to 3,699 s each on 16 vCPUs (AMD EPYC, Intel Xeon)."]}